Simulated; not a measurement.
{"formula": "TiNiRuPt", "space_group": "Pmmm", "property": "orbital make-up of the electronic states", "method": {"name": "r²SCAN, with Löwdin's projections of the states", "program": "our DFT code", "known_error": "In our tests on 61 crystals, our DFT code and VASP agreed within 0.05 eV on a centre and 1 point on a share nine times in ten, but another choice of orbitals often changes a share by 10 to 60% of itself, and typically moves a centre by 0.1 eV, or by 0.3 for an early metal's d and 0.7 for a metal's p."}, "notes": ["Our DFT code projects the states on free atoms' orbitals, made orthogonal by Löwdin's method, and our own script averages over energy, so counts and shares are approximate.", "A shell's centre is the mean energy of the middle 80% of its filled states, over all its element's atoms, and its marks are the means around their 10% and 90% points. Its count includes its share of the bonds, so a formally empty shell has one too.", "Energies are from the Fermi level, and states are counted down to −12 eV, or −17 for Ti 3d. A shell may have gaps between its marks, so its centre is a mean and needn't be a level. Weight in a distant band can pull a mark far out, and the centre too.", "Densities of states are of both spins, and are converged to about 5%, except beside narrow peaks and in dips. Those at the Fermi level are averaged over about 0.1 eV, so beside a steep edge they take in its tail.", "The rest of the states lies in shells that aren't named, such as most elements' outer s, or in no orbital, as between the atoms. Most metals' empty p shells aren't projected on, so their neighbours' counts and shares take in part of that weight.", "These states are calculated without spin–orbit coupling, which would split Pt 5d."], "caution": "The crystal's structure or ground state is in some doubt; see the notes after the results.", "values": {"filled_shells": {"Ti 3d": {"electrons_per_atom": 2.8, "centre_eV": -2.57, "lower_mark_eV": -5.3, "upper_mark_eV": -0.5}, "Ni 3d": {"electrons_per_atom": 8.7, "centre_eV": -1.98, "lower_mark_eV": -4.0, "upper_mark_eV": -0.8}, "Ru 4d": {"electrons_per_atom": 7.4, "centre_eV": -2.48, "lower_mark_eV": -5.2, "upper_mark_eV": -0.5}, "Pt 5d": {"electrons_per_atom": 8.9, "centre_eV": -4.16, "lower_mark_eV": -5.6, "upper_mark_eV": -1.5}}, "states_at_the_fermi_level_per_eV_per_atom": 0.86, "mean_states_per_eV_per_atom_in_ranges_from_the_fermi_level": {"−1.5 to 0 eV": 1.25, "−0.3 to 0 eV": 0.92, "0 to 0.3 eV": 0.72, "0 to 1.5 eV": 0.56}, "shares_at_the_fermi_level_percent": {"Ru 4d": 40, "Ni 3d": 23, "Pt 5d": 13, "Ti 3d": 13, "the rest": 11}, "states_at_the_fermi_level_per_eV_per_atom_of_its_element": {"Ti 3d": 0.44, "Ni 3d": 0.79, "Ru 4d": 1.37, "Pt 5d": 0.46}}, "structure": {"cell": {"a": 3.611, "b": 3.788, "c": 3.947}, "sites": [["Ti", "1a", 0, 0, 0], ["Ni", "1g", 0, 0.5, 0.5], ["Ru", "1f", 0.5, 0.5, 0], ["Pt", "1d", 0.5, 0, 0.5]], "relaxed_in": "r²SCAN", "starting_structure": "a calculated one from the Alexandria database"}, "ground_state": {"method": "r²SCAN", "program": "our DFT code", "energy_above_hull_meV_per_atom": 50, "magnetic_order": "ferromagnetic", "kind_of_order_is_decided_in_this_method": false}, "notes_on_the_results": {"notes": ["Within 1.5 eV of the Fermi level the density of states, per eV and atom and averaged over about 0.1 eV, is highest (1.89) at the lower end of that range. Within 1.5 eV of the Fermi level it is lowest (0.18) at +0.90 eV.", "The remaining notes are on the crystal's structure and ground state.", "The magnetic order is undecided, since the lowest states are too close to rank with confidence. DFT often gives a metal weak moments that the real one lacks, so this one's may not be real."]}, "run_times": {"this_property": ["Our DFT code, r²SCAN single point with density of states (4 atoms, 810 k-points, 5,202-point k-mesh for the density of states, spin-polarised): 35 s on 16 vCPUs (AMD EPYC)."]}}